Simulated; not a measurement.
{"subject": "2H-MoSe₂ with Sn on 4.17% of the Mo sites (6.7×10²⁰ cm⁻³)", "series": ["Dopants on 4.17% of the Mo sites of 2H-MoSe₂ (6.7×10²⁰ cm⁻³)", "Sn on Mo in 2H-MoSe₂"], "host": {"name": "2H-MoSe₂", "space_group": "P6_3/mmc", "conventional_vectors_ang": {"a": [3.305, 0.0, 0.0], "b": [-1.653, 2.863, 0.0], "c": [0.0, 0.0, 13.093]}, "about": "Its lattice was relaxed beforehand in our DFT code, with r²SCAN+rVV10. It's the bulk layered crystal, and not a monolayer. Where the cell has several layers, only one holds a dopant.", "conduction_edge_at": "0.54 of the way from Γ to K", "valence_edge_at": "Γ"}, "cell": {"about": "One neutral dopant in a periodic cell with the undoped lattice, so the dopants form an ordered array, all of them substitutional, with no pairs, clusters or compensating defects. It doesn't show whether so much can be dissolved, or how much of it would be active in a real sample. In particular, one neutral dopant can't form a negative DX centre by taking another's electron.", "formula": "Mo23Se48Sn", "nearest_dopants_apart_ang": 11.4, "vectors_ang": [[9.916, -5.725, 0.0], [0.0, -11.45, 0.0], [0.0, 0.0, -13.093]]}, "structure": {"method": "r²SCAN+rVV10 in VASP 6.6.1 (our patched build), on a k-mesh of 3×3×3, through Γ, with our own optimiser. PBEsol first relaxed 6 starts with no symmetry in a cell of 72 atoms: the dopant on its site, with its neighbours moved out or in, with a bond broken in either of two ways, and shaken. r²SCAN+rVV10 then relaxed the lowest few there, each with the symmetry that it nearly had, and the best once more with no symmetry and a bond stretched. A form with less symmetry is taken only if it's lower by about 0.03 eV. In r²SCAN+rVV10, a dopant whose valence differs from the replaced atom's began with a moment, and unless one is given lost it, or was lower without it. A hybrid's own relaxation, which wasn't run, might trap a carrier that this leaves free.", "site": "Mo site, beside 6 Se", "point_group": "-6m2", "keeps_the_site's_symmetry": true, "dopant's_move_ang": 0.0, "bonds_ang": ["Se 2.666", "Se 2.666", "Se 2.666", "Se 2.666", "Se 2.666", "Se 2.666"], "moment_bohr_magnetons": 2.0, "the_replaced_atom's_bonds_ang": ["Se 2.530", "Se 2.530", "Se 2.530", "Se 2.530", "Se 2.530", "Se 2.530"], "atoms_near_the_dopant_ang": ["Sn 0.000 0.000 0.000", "Se -1.796 -1.037 1.674", "Se 0.000 2.074 1.674", "Se 1.796 -1.037 1.674", "Se 1.796 -1.037 -1.674", "Se -1.796 -1.037 -1.674", "Se 0.000 2.074 -1.674", "Mo 1.749 -2.964 0.000", "Mo 1.693 2.997 0.000", "Mo 3.442 -0.032 0.000", "Mo -3.442 -0.032 0.000", "Mo -1.749 -2.964 0.000", "Mo -1.693 2.997 0.000", "Se 3.282 1.895 1.643", "Se 3.282 1.895 -1.643", "Se -3.282 1.895 1.643", "Se -3.282 1.895 -1.643", "Se 0.000 -3.790 1.643", "Se 0.000 -3.790 -1.643"]}, "lattice_strain": {"method": "r²SCAN+rVV10 in VASP 6.6.1 (our patched build): the doped cell's stress, less the undoped cell's and corrected for the plane waves' cutoff and the forces left on its atoms, over the host's stiffness. This is the strain that would free the cell, to first order, averaged over the dopant's orientations. It includes the free carriers' own effect. The bands below are at the undoped lattice, and the gap's further change is the undoped host's under this strain, in r²SCAN+rVV10.", "known_error": "Against measured lattices, for 17 dopants in Si, Ge, diamond, GaAs, GaSb and two oxides, the median error in the strain over the dopants' density was 0.25 Å³, or 9%, with every sign right, which passed our check. In those oxides, Nb's in SrTiO₃ was 1% too large, and Sn's in In₂O₃ 37% too small. It has no layered host.", "mean_linear_strain_percent": 0.397, "by_axis_percent": {"across c": 0.746, "along c": -0.3}, "linear_strain_over_the_dopants'_density_ang3": 5.91, "gap's_further_change_eV": -0.027}, "bands": {"method": "Each method is a self-consistent run in VASP 6.6.1 (our patched build) on the structure above, with a Gaussian smearing of 0.08 eV and no spin–orbit coupling. Our own script unfolds its orbitals by projecting them on the host's Bloch states. A doped cell's band edge is where most of the weight of the host's edge state has gone, so the dopant's own states may lie in the gap beyond it. Where the dopant splits degenerate states, an edge or valley is the mean of those that fold onto one k-point of the cell. Changes are from the same cell with no dopant, and an edge's own shift is against the mean potential at the cores of the host's atoms beyond the dopant's neighbours. A share on an atom is that of the weight within all the atoms' spheres. Carriers count as free where over half of their orbital (or 35%, if that gives a whole number of them) lies on the host's few states nearest the edge, or nearly all on its nearest dozen, and the edge itself holds some. Two filled orbitals that share one such state evenly count as one. The plane waves reach 330 eV, with the PAW files Mo_sv, Se_GW and Sn_d. Levels are from the doped cell's valence edge, and their ranges are over the k-points that were run. The dopant's own are the states with over a quarter of their weight on it, within the energies that were looked at. For these levels, an edge that isn't well defined is taken as the undoped cell's, aligned by the potential at the cores, or, in a cell with no free carriers or partly filled band, as its lowest empty level, if that is higher.", "known_error": "Which of a dopant's carriers are bound, and its own levels, weren't checked against measurements, and one dopant in a cell can't be a mixture of charge states. Mo on 6.25% of In₂O₃'s In sites has no free electrons here in HSE06, though measured Mo-doped films have 2 to 5×10²⁰ cm⁻³. In our tests on F in ZnO and Al in Si, a cutoff of 620 eV with finer grids moved the meta-GGAs' change of gap, Fermi level and mass by at most 1%. For Al in 54 atoms of Si, a finer k-mesh moved HSE06's by 3%, 1% and under 1%. The array's shape matters. For 147 dopants in two shapes of cell, scaled to one concentration, r²SCAN's change of gap differed by a median of 0.012 eV (28% of it), and for one in ten by over 0.04 eV, or more than its own size.", "r²SCAN, a meta-GGA": {"k_mesh": "5×5×5, through Γ", "spin": "It was started with a moment, and the array's moments are all parallel. An edge's level is the two spins' mean.", "outcome": "It gives no free carriers to the host's bands. The Fermi level lies in a partly filled band of the dopant's own making.", "moment_bohr_magnetons": {"cell": 2.0, "in_the_dopant's_sphere": 0.01, "in_its_neighbours'": 0.04}, "undoped_gap_eV": 0.998, "gap_change_eV": 0.097, "conduction_edge": {"shift_eV": 0.0, "weight_kept_percent": 80, "on_the_dopant_percent": 1.6, "split_in_the_majority_spin_between": [{"shift_eV": -0.283, "weight_percent": 13}, {"shift_eV": -0.122, "weight_percent": 14}, {"shift_eV": -0.07, "weight_percent": 34}, {"shift_eV": 0.178, "weight_percent": 17}], "minority_spin_over_majority_eV": 0.112}, "valence_edge": {"shift_eV": -0.097, "weight_kept_percent": 65, "on_the_dopant_percent": 3.9, "split_in_the_minority_spin_between": [{"shift_eV": -0.278, "weight_percent": 22}, {"shift_eV": -0.047, "weight_percent": 65}], "minority_spin_over_majority_eV": 0.1}, "next_valleys": [{"band": "conduction", "at": "0.25 of the way from K to H", "from_the_edge_when_undoped_eV": 0.179, "change_eV": 0.056}, {"band": "valence", "at": "K", "from_the_edge_when_undoped_eV": 0.323, "change_eV": null}], "impurity_bands_in_the_gap": [{"spin": "minority", "mean_eV": 0.29, "range_eV": [-0.01, 0.45], "filled_percent": 33, "on_the_dopant_percent": 2, "on_its_neighbours_percent": 7, "can_hold_electrons": 3}], "energies_looked_at_eV": [-1.2, 2.0]}, "TASK, a meta-GGA made for band gaps": {"k_mesh": "5×5×5, through Γ", "spin": "It was started with a moment, and the array's moments are all parallel. An edge's level is the two spins' mean.", "outcome": "It gives no free carriers to the host's bands. The Fermi level lies in a partly filled band of the dopant's own making.", "moment_bohr_magnetons": {"cell": 2.0, "in_the_dopant's_sphere": 0.01, "in_its_neighbours'": -0.03}, "undoped_gap_eV": 1.223, "gap_change_eV": 0.063, "conduction_edge": {"shift_eV": -0.016, "weight_kept_percent": 77, "on_the_dopant_percent": 1.5, "split_in_the_majority_spin_between": [{"shift_eV": -0.384, "weight_percent": 9}, {"shift_eV": -0.183, "weight_percent": 12}, {"shift_eV": -0.105, "weight_percent": 37}, {"shift_eV": 0.154, "weight_percent": 19}, {"shift_eV": 0.346, "weight_percent": 10}], "minority_spin_over_majority_eV": 0.137}, "valence_edge": {"shift_eV": -0.079, "weight_kept_percent": 53, "on_the_dopant_percent": 4.1, "split_in_the_minority_spin_between": [{"shift_eV": -0.238, "weight_percent": 35}, {"shift_eV": -0.012, "weight_percent": 53}], "minority_spin_over_majority_eV": 0.135}, "next_valleys": [{"band": "conduction", "at": "0.25 of the way from K to H", "from_the_edge_when_undoped_eV": 0.032, "change_eV": null}, {"band": "valence", "at": "K", "from_the_edge_when_undoped_eV": 0.33, "change_eV": null}], "impurity_bands_in_the_gap": [{"spin": "minority", "mean_eV": 0.36, "range_eV": [0.03, 0.54], "filled_percent": 33, "on_the_dopant_percent": 2, "on_its_neighbours_percent": 6, "can_hold_electrons": 3}, {"spin": "majority", "mean_eV": 1.11, "range_eV": [0.9, 1.2], "filled_percent": 0, "on_the_dopant_percent": 0, "on_its_neighbours_percent": 2, "can_hold_electrons": 1}], "energies_looked_at_eV": [-1.3, 2.2]}, "LAK, a meta-GGA made for gaps and bonding": {"k_mesh": "5×5×5, through Γ", "spin": "It was started with a moment, and the array's moments are all parallel. An edge's level is the two spins' mean.", "outcome": "It gives no free carriers to the host's bands. The Fermi level lies in a partly filled band of the dopant's own making.", "moment_bohr_magnetons": {"cell": 2.0, "in_the_dopant's_sphere": 0.01, "in_its_neighbours'": 0.02}, "undoped_gap_eV": 1.062, "conduction_edge": {"shift_eV": -0.002, "weight_kept_percent": 80, "on_the_dopant_percent": 1.7, "split_in_the_majority_spin_between": [{"shift_eV": -0.326, "weight_percent": 11}, {"shift_eV": -0.091, "weight_percent": 50}, {"shift_eV": 0.168, "weight_percent": 17}], "minority_spin_over_majority_eV": 0.126}, "valence_edge": {"note": "It isn't well defined, since the dopant spreads its weight over levels that lie well apart.", "split_in_the_minority_spin_between": [{"shift_eV": -0.227, "weight_percent": 43}, {"shift_eV": 0.04, "weight_percent": 45}]}, "next_valleys": [{"band": "conduction", "at": "0.25 of the way from K to H", "from_the_edge_when_undoped_eV": 0.172, "change_eV": 0.064}, {"band": "valence", "at": "K", "from_the_edge_when_undoped_eV": 0.315, "change_eV": null}], "impurity_bands_in_the_gap": [{"spin": "minority", "mean_eV": 0.28, "range_eV": [0.01, 0.45], "filled_percent": 33, "on_the_dopant_percent": 2, "on_its_neighbours_percent": 6, "can_hold_electrons": 3}], "energies_looked_at_eV": [-1.3, 2.0]}, "no_result": {"HSE06": "It wasn't run in this cell."}, "agreement": "The methods agree on the number of free carriers. At the undoped lattice the gap widens in r²SCAN and TASK."}, "run_times": ["PBEsol relaxation of a doped cell in VASP, 6 runs (72 atoms): 609 to 1,814 s each on 8 vCPUs (AMD EPYC, Intel Xeon).", "r²SCAN+rVV10 relaxation of a doped cell in VASP, 2 runs (72 atoms): 1,186 to 6,401 s each on 32 vCPUs (AMD EPYC, Intel Xeon).", "r²SCAN+rVV10 stress of the doped cell in VASP (72 atoms): 3,155 s on 32 vCPUs (AMD EPYC).", "r²SCAN+rVV10 stress of the undoped cell in VASP (72 atoms): 1,333 s on 32 vCPUs (AMD EPYC).", "r²SCAN bands of the doped cell in VASP (72 atoms): 2,326 s on 32 vCPUs (Intel Xeon).", "r²SCAN bands of the undoped cell in VASP (72 atoms): 838 s on 32 vCPUs (AMD EPYC).", "TASK bands of the doped cell in VASP (72 atoms): 1,355 s on 32 vCPUs (AMD EPYC).", "TASK bands of the undoped cell in VASP (72 atoms): 1,360 s on 32 vCPUs (AMD EPYC).", "LAK bands of the doped cell in VASP (72 atoms): 2,546 s on 32 vCPUs (AMD EPYC).", "LAK bands of the undoped cell in VASP (72 atoms): 1,387 s on 32 vCPUs (AMD EPYC)."]}